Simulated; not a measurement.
{"formula": "Tl3MnO6", "space_group": "R-3", "property": "Bader charges", "method": {"name": "r²SCAN, with Bader's analysis of the density", "program": "our DFT code", "known_error": "In our tests on over 100 crystals, our DFT code's and VASP's mean charges of an element differed by 0.01 e in the median, and by about 0.3 e at most, in perchlorates, where our DFT code's match a calculation with all the electrons."}, "notes": ["Sites are numbered by element in the order of the structure's list, and are given only where an element's atoms differ by 0.05 e or more.", "A Bader charge is not an oxidation state: in a salt it's usually smaller, and in an alloy it also counts how the atoms share the space.", "Our own script averages the atoms' charges, and gives any maximum of the density on a bond between two like atoms of a non-metal or metalloid to those atoms.", "Electrons between the atoms, as in an electride, count as an atom's unless the density has a maximum there.", "The values leave out spin–orbit coupling.", "The remaining notes are on the crystal's structure and ground state.", "Without a U, r²SCAN can turn an insulating oxide or halide with moments into a metal.", "r²SCAN can give a metal moments that are too large, or that the real one lacks, and can choose the wrong order."], "values": {"mean_charges_e": {"Tl": 1.54, "Mn": 1.9, "O": -1.09}, "charges_of_unlike_sites_e": {"Mn1": 1.81, "Mn2": 1.98}, "mean_basin_volumes_Å3": {"Tl": 17.2, "Mn": 7.3, "O": 12.9}}, "structure": {"cell": {"a": 9.23, "c": 11.075}, "sites": [["Tl", "18f", 0.0403, 0.2643, 0.2098], ["Mn", "3a", 0, 0, 0], ["Mn", "3b", 0, 0, 0.5], ["O", "18f", 0.0248, 0.1836, 0.8888], ["O", "18f", 0.0327, 0.1897, 0.4068]], "relaxed_in": "r²SCAN", "starting_structure": "a calculated one from the Alexandria database"}, "ground_state": {"method": "r²SCAN", "program": "our DFT code", "energy_above_hull_meV_per_atom": 67, "magnetic_order": "ferrimagnetic"}, "run_times": {"this_property": ["Our DFT code, r²SCAN single point with Bader charges (20 atoms, 432 k-points, spin-polarised): 58 s on 16 vCPUs (Intel Xeon)."]}}